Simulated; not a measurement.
{"formula": "RbKReBr6", "space_group": "P-31c", "property": "Bader charges", "method": {"name": "r²SCAN+rVV10, with Bader's analysis of the density", "program": "our DFT code", "known_error": "In our tests on over 100 crystals, our DFT code's and VASP's mean charges of an element differed by 0.01 e in the median, and by about 0.3 e at most, in perchlorates, where our DFT code's match a calculation with all the electrons."}, "notes": ["A Bader charge is not an oxidation state: in a salt it's usually smaller, and in an alloy it also counts how the atoms share the space.", "Our own script averages the atoms' charges, and gives any maximum of the density on a bond between two like atoms of a non-metal or metalloid to those atoms.", "The values leave out spin–orbit coupling.", "The remaining notes are on the crystal's structure and ground state.", "Without a U, the gap in r²SCAN+rVV10 of a compound with moments on an open d shell can be several times too narrow.", "With spin–orbit coupling a gap in r²SCAN+rVV10 is usually too narrow, so it needn't be nearer the real one than the gap without.", "The magnetic orders were compared without spin–orbit coupling, which is strong on Re, and can change which is lowest.", "r²SCAN+rVV10 can choose the wrong magnetic order, or give one to a crystal that really has none."], "values": {"mean_charges_e": {"Rb": 0.86, "K": 0.87, "Re": 1.51, "Br": -0.54}, "mean_basin_volumes_Å3": {"Rb": 30.0, "K": 23.0, "Re": 15.0, "Br": 39.3}}, "structure": {"cell": {"a": 8.005, "c": 11.42}, "sites": [["Rb", "2c", "1/3", "2/3", 0.25], ["K", "2b", 0, 0, 0], ["Re", "2d", "2/3", "1/3", 0.25], ["Br", "12i", 0.0812, 0.4065, 0.6217]], "relaxed_in": "r²SCAN+rVV10", "starting_structure": "a calculated one from the Alexandria database"}, "ground_state": {"method": "r²SCAN+rVV10", "program": "our DFT code", "energy_above_hull_meV_per_atom": 98, "magnetic_order": "antiferromagnetic"}, "notes_on_the_results": {"notes": ["The basins leave out 4% of the cell, where the density is under 0.001 electrons per bohr³."]}, "run_times": {"this_property": ["Our DFT code, r²SCAN+rVV10 single point with Bader charges (18 atoms, 81 k-points, spin-polarised): 57 s on 16 vCPUs (Intel Xeon)."]}}